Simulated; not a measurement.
{"step": "N• + H₂ → N–H + H", "site": "a dangling bond on N, backed by two Si and one Ga", "place": "1.3 Å into the amorphous Si₃N₄ from interface 1, the Ga face, (0001), of GaN under Si₃N₄", "stack": "Si₃N₄ on the polar faces of GaN", "series": ["the step X• + H₂ → X–H + H (X is the site's own atom), at the dangling bonds in a stack of Si₃N₄ on the polar faces of GaN", "X• + H₂ → X–H + H (X is the site's own atom), at the dangling bond that H154 leaves in a stack of Si₃N₄ on the polar faces of Al₀.₂₅Ga₀.₇₅N, and in stacks of the same bonding, by the channel's share of Al"], "model": "The clean cell has 292 atoms and is 11.5 × 11.5 Å in the plane. It repeats 12 Å of GaN and 11 Å of amorphous Si₃N₄, with no vacuum. In the plane the GaN has r²SCAN's lattice constant (a = 3.184 Å). The film is one small network of about 3.0 g/cm³, which stands in for the glass. 10% of its atoms are H, which its band edges and permittivity leave out. Interface 1 has 13 Ga–N bonds to the film. Interface 2 has seven N–Si bonds to the film, with three threefold N atoms left unbonded to it. Both faces' bonding was chosen by counting electrons, to fill every bond and to offset the crystal's polarisation. In r²SCAN the highest filled level, which lies mostly on N in the film, is 0.4 eV over the channel's valence edge. The cell has one twofold N atom, five fourfold N atoms and one fivefold Si atom. The cell is one of 48 networks that were annealed by switching bonds under a model of springs, with 21 H atoms on chosen sorts of site. The learned potential PET-MAD relaxed the lowest, and r²SCAN chose among eight for a low energy, a clean gap, a small field in the channel and a usual density. The cell was aged until 47 anneals and pushes with PET-MAD proposed nothing that r²SCAN put 0.01 eV lower. r²SCAN then relaxed its atoms and its period. A real interface has many local structures, and this is only one.", "method": "Plane-wave PAW DFT in our DFT code, with waves that fade out about a cutoff of 510 eV and end at 561, the one k-point (¼, ¼, ¼) and 0.01 eV of Gaussian smearing. A model of springs sketched routes for this step, with its possible partners and the sides from which they meet. A learned potential followed those, and proposed 2 routes. The meta-GGA r²SCAN took a single point at each one's top, and relaxed the ends of each, with all atoms free in a fixed lattice. It ran a climbing-image nudged elastic band of five inner images on 1 of them. The screened hybrid HSE06 then relaxed that route's ends and band again. The values in the double range-separated hybrid HISS and the long-range corrected hybrid LC-ωPBE are single points on HSE06's structures. The values in r²SCAN+rVV10 and the GGA RPBE are single points on r²SCAN's structures. The periodic images of each stage's fitted dipole are removed by this study's own model of layered dielectrics. Every functional's start, top and end were solved with a search for lower electronic states. This is one step at one site of one model, and another mechanism can be lower. The energies have no vibrations, tunnelling or temperature.", "known_errors": "Against 10 measured activation energies of H₂'s reaction with dangling bonds and of the H's loss, with zero-point terms, HSE06 was 0.35 eV off on average (16% of their size). That missed our marks, but beat predicting no change between like cases. The others' mean misses were: HISS 0.36 eV (17%), r²SCAN 0.39 eV (18%). At the Si and Ge of a channel, its barriers counted from H₂ in the gas were on average 0.33 eV too low (21%), and its energies to free an H atom 0.48 eV too high (18%). Some of the measured barriers count from H₂ dissolved in the oxide, which could move that first error by 0.1 eV (6%) either way. Those are all in Si, SiGe, SiC or SiO₂, and no other material's, passivant's or step's energy was checked. In 162 cases drawn at random, a wider search from another seed found a top over 0.1 eV lower in r²SCAN for 11, by up to 1.05 eV (65% of its barrier). In 124 cases, VASP's r²SCAN barrier on the same structures differed by 0.01 eV on average (0.9%). A site alone was relaxed once from the clean stack's structure, with no search for lower forms. ", "notes": ["In HSE06 and r²SCAN the start reacted as it relaxed, so it was relaxed again with N153–H293 held apart, at about a learned potential's distance. It is no minimum, and energies that count from it depend on that distance.", "In HSE06 and r²SCAN the start's H₂ is stretched, so it is bound to the site and not free.", "In HSE06 and r²SCAN the H that is given off ends bonded to Si203, and not as a free atom.", "In HSE06 and r²SCAN the program warned that the band's barrier is doubtful.", "In HSE06 and r²SCAN no point of the path is higher than its start, which stands for the top."], "conventions": "The reaction energy is the end's less the start's. Each is this route's own local minimum, with the reactants or the products side by side, and their lowest form can lie well under it. Atoms keep their numbers in the clean stack, but for added ones and the site's own H, which follow those, and z runs across the layers. Each near atom is given in one periodic image, so a bond may cross the cell's edge. An IAO charge is an atom's charge in our DFT code's intrinsic atomic orbitals.", "bonds_in_HSE06": {"broken": ["H293–H294"], "formed": ["N153–H293", "Si203–H294"]}, "barrier_eV": {"HSE06": 0.0, "HISS": 0.0, "LC-ωPBE": 0.0, "r²SCAN": 0.0, "r²SCAN+rVV10": 0.0, "RPBE": 0.0}, "reverse_barrier_eV": {"HSE06": 0.56, "HISS": 0.68, "LC-ωPBE": 0.72, "r²SCAN": 0.43, "r²SCAN+rVV10": 0.42, "RPBE": 0.44}, "reaction_energy_eV": {"HSE06": -0.56, "HISS": -0.68, "LC-ωPBE": -0.72, "r²SCAN": -0.43, "r²SCAN+rVV10": -0.42, "RPBE": -0.44}, "agreement_of_the_functionals": {"spread_of_the_barrier": "0.00 eV, where HSE06's barrier is 0.00 eV", "all_give_the_reaction_energy_one_sign": true}, "paths": {"HSE06": {"distance_along_it_angstrom": [0.0, 0.44, 0.88, 1.39, 1.51, 1.87, 2.33], "uncorrected_energy_eV": [0.0, -0.22, -0.31, -0.43, -0.46, -0.51, -0.57], "lengths_angstrom": {"N153–H293": [1.64, 1.12, 1.05, 1.03, 1.03, 1.03, 1.03], "Si203–H294": [2.77, 2.79, 2.59, 2.25, 2.16, 1.84, 1.59], "H293–H294": [0.88, 1.22, 1.52, 1.95, 2.06, 2.32, 2.52]}}, "r²SCAN": {"distance_along_it_angstrom": [0.0, 0.4, 0.76, 1.2, 1.55, 1.95, 2.35], "uncorrected_energy_eV": [0.0, -0.08, -0.14, -0.21, -0.31, -0.39, -0.43], "lengths_angstrom": {"N153–H293": [1.64, 1.16, 1.06, 1.04, 1.03, 1.03, 1.03], "Si203–H294": [2.81, 2.85, 2.66, 2.4, 2.14, 1.77, 1.58], "H293–H294": [0.84, 1.13, 1.41, 1.76, 2.07, 2.36, 2.5]}}}, "hydrogen's_vibrations_in_r²SCAN": {"moving_atoms_with_all_others_held": ["H293", "H294"], "harmonic_modes_per_cm": {"start": [547, 627, 845, 1005, 1062, 2648], "top": [547, 627, 845, 1005, 1062, 2648], "end": [683, 955, 1066, 1089, 1605, 3180]}, "zero_point_energy_to_add_eV": {"barrier": {"H": 0.0, "D": 0.0}, "reverse_barrier": {"H": -0.114, "D": -0.081}, "reaction_energy": {"H": 0.114, "D": 0.081}}}, "electrons_in_HSE06": {"gap of GaN, eV": 3.21, "start": {"iao_charges": {"H293": 0.04, "H294": 0.06, "N153": -0.87}, "hirshfeld_spins": {"N153": 0.32, "N241": 0.26, "H294": 0.12, "H293": 0.12}, "localised orbitals over the valence edge of GaN": [{"eV": 0.56, "spin": "up", "filling": 1.0, "largest_shares": {"N153": 0.2, "N241": 0.18, "N290": 0.1, "H293": 0.1}}, {"eV": 2.68, "spin": "down", "filling": 0.0, "largest_shares": {"N153": 0.28, "N241": 0.21, "H294": 0.14, "H293": 0.14}}]}, "top": {"iao_charges": {"H293": 0.04, "H294": 0.06, "N153": -0.87}, "hirshfeld_spins": {"N153": 0.32, "N241": 0.26, "H294": 0.12, "H293": 0.12}, "localised orbitals over the valence edge of GaN": [{"eV": 0.56, "spin": "up", "filling": 1.0, "largest_shares": {"N153": 0.2, "N241": 0.18, "N290": 0.1, "H293": 0.1}}, {"eV": 2.68, "spin": "down", "filling": 0.0, "largest_shares": {"N153": 0.28, "N241": 0.21, "H294": 0.14, "H293": 0.14}}]}, "end": {"iao_charges": {"H293": 0.32, "H294": -0.11, "N153": -0.89}, "hirshfeld_spins": {"N241": 0.5, "H294": 0.12}, "localised orbitals over the valence edge of GaN": [{"eV": 2.76, "spin": "down", "filling": 0.0, "largest_shares": {"N241": 0.42, "H294": 0.19}}]}}, "ends_in_HSE06": {"start": [{"atom": "H293", "bonds_angstrom": {"H294": 0.875}}, {"atom": "H294", "bonds_angstrom": {"H293": 0.875}}, {"atom": "N153", "bonds_angstrom": {"Si218": 1.797, "Si200": 1.8, "Ga144": 2.014}, "bond_angles_degrees": [114.6, 118.1, 122.8]}], "end": [{"atom": "H293", "bonds_angstrom": {"N153": 1.029}}, {"atom": "H294", "bonds_angstrom": {"Si203": 1.591}}, {"atom": "N153", "bonds_angstrom": {"H293": 1.029, "Si200": 1.857, "Si218": 1.87, "Ga144": 2.089}, "bond_angles_degrees": [96.2, 101.7, 105.6, 112.2, 116.1, 120.3]}]}, "near_atoms_in_HSE06_angstrom": {"start": {"H294": [0.0, 0.0, 0.0], "H293": [0.07, -0.73, -0.49], "N241": [0.25, 1.26, 0.9], "Si217": [1.33, 0.17, 1.97], "N272": [1.74, 0.89, -1.45], "N153": [0.01, -2.14, -1.31], "H160": [-0.7, 1.91, -1.54], "Si201": [1.26, 2.19, -0.42], "N267": [0.26, -1.1, 2.53], "Si203": [-1.44, 1.99, 1.29], "N240": [-2.46, -0.9, -1.04], "N289": [2.62, -0.5, 0.94], "Si218": [-1.59, -2.37, -0.53], "Si229": [-3.1, -0.11, 0.26], "N269": [-1.19, -2.65, 1.18], "N291": [-2.91, 1.58, 0.51], "Si205": [-1.48, -1.52, 2.6], "N285": [-2.7, -0.66, 1.9], "Ga144": [-0.06, -1.41, -3.18], "Si200": [1.48, -3.06, -0.81], "N284": [1.7, -3.03, 0.91], "N281": [-1.06, 3.53, 0.85], "N238": [2.98, -2.4, -1.39], "N276": [-2.61, -3.57, -1.25], "N131": [1.26, -2.63, -3.91], "N290": [1.09, -4.61, -1.39]}, "top, those over 0.1 Å from the start": {}, "end, those over 0.1 Å from the start": {"H294": [-1.06, 0.56, 0.53], "H293": [0.28, -1.05, -0.87], "N241": [0.49, 1.42, 1.03], "N153": [0.06, -1.98, -1.25], "Si203": [-1.53, 1.9, 1.24], "N291": [-3.1, 1.67, 0.53]}}, "run_times": ["r²SCAN relaxation in our DFT code (292 atoms): 60 s on 16 vCPUs (AMD EPYC).", "r²SCAN single point with a search for lower states in our DFT code, 4 runs (291 to 293 atoms): 124 to 448 s each on 16 vCPUs (AMD EPYC, Intel Xeon).", "sketches of the reaction's routes from a model of springs: 5 s on 2 vCPUs (AMD EPYC).", "searches for saddles and their ends with a learned potential, and not DFT (293 atoms): 48 s on one shared H100.", "r²SCAN single point in our DFT code, 2 runs (293 atoms): 133 to 268 s each on 16 vCPUs (Intel Xeon).", "r²SCAN relaxation of a reaction's end in our DFT code, 6 runs (291 to 293 atoms): 173 to 670 s each on 16 vCPUs (AMD EPYC, Intel Xeon).", "r²SCAN elastic band in our DFT code (293 atoms): 1,454 s on 32 vCPUs (Intel Xeon).", "HSE06 relaxation in our DFT code (292 atoms): 520 s on 16 vCPUs (AMD EPYC).", "HSE06 single point with a search for lower states in our DFT code (292 atoms): 599 s on 32 vCPUs (AMD EPYC).", "HSE06 relaxation of a reaction's end in our DFT code, 4 runs (291 to 293 atoms): 24 to 56 s each on one H200.", "HSE06 elastic band in our DFT code (293 atoms): 186 s on one H200.", "HSE06 single point with a search for lower states in our DFT code, 3 runs (291 to 293 atoms): 40 to 50 s each on one H200.", "HISS single point with a search for lower states in our DFT code, 3 runs (291 to 293 atoms): 55 to 67 s each on one H200.", "HISS single point with a search for lower states in our DFT code (292 atoms): 620 s on 32 vCPUs (AMD EPYC).", "RPBE single point with a search for lower states in our DFT code, 4 runs (291 to 293 atoms): 113 to 485 s each on 16 vCPUs (AMD EPYC, Intel Xeon).", "r²SCAN+rVV10 single point with a search for lower states in our DFT code, 4 runs (291 to 293 atoms): 159 to 608 s each on 16 vCPUs (AMD EPYC, Intel Xeon).", "LC-ωPBE single point with a search for lower states in our DFT code, 4 runs (291 to 293 atoms): 79 to 113 s each on one H200.", "r²SCAN displacements of hydrogen in our DFT code, 2 runs (293 atoms): 591 to 631 s each on 16 vCPUs (AMD EPYC)."]}